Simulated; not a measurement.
{"formula": "LiTl3Mn2Cl9", "space_group": "P-3m1", "property": "orbital make-up of the electronic states", "method": {"name": "r²SCAN+U (U = 1.7 eV on Mn), with Löwdin's projections of the states", "program": "our DFT code", "known_error": "In our tests on eleven compounds of Cr to Ni, VASP's U, which acts on other orbitals than our DFT code's, gave the d states 1 to 9 points more of the valence edge, in one made the lowest empty state another band's, and moved the d states' centre up by up to 0.4 eV and the anion's p down by up to 0.6 in the five where those were compared, while another choice of orbitals often changes a share by 10 to 60% of itself."}, "notes": ["Our DFT code projects the states on free atoms' orbitals, made orthogonal by Löwdin's method, and our own script averages over energy, so counts and shares are approximate.", "A shell's centre is the mean energy of the middle 80% of its filled states, over all its element's atoms, and its marks are the means around their 10% and 90% points. Its count includes its share of the bonds, so a formally empty shell has one too.", "Energies are from the Fermi level, and states are counted down to −12 eV, or −17 for Tl 6s, Tl 6p and Cl 3p. A shell may have gaps between its marks, so its centre is a mean and needn't be a level. Weight in a distant band can pull a mark far out, and the centre too.", "The U lowers the filled states of the shell that it acts on and raises the empty ones, so these figures depend on its size.", "Densities of states are of both spins, and are converged to about 5%, except beside narrow peaks and in dips. Those at the Fermi level are averaged over about 0.1 eV, so beside a steep edge they take in its tail.", "The rest of the states lies in shells that aren't named, such as most elements' outer s, or in no orbital, as between the atoms. Most metals' empty p shells aren't projected on, so their neighbours' counts and shares take in part of that weight.", "These states are calculated without spin–orbit coupling, which would split Tl 6p.", "The remaining notes are on the crystal's structure and ground state.", "r²SCAN+U can choose the wrong magnetic order, or give one to a crystal that really has none."], "caution": "The crystal's structure or ground state is in some doubt; see the notes after the results.", "structure": {"cell": {"a": 7.001, "c": 8.614}, "sites": [["Li", "1a", 0, 0, 0], ["Tl", "1b", 0, 0, 0.5], ["Tl", "2d", "1/3", "2/3", 0.1468], ["Mn", "2d", "1/3", "2/3", 0.6714], ["Cl", "3f", 0.5, 0, 0.5], ["Cl", "6i", 0.1685, 0.8315, 0.8272]], "relaxed_in": "r²SCAN+U (U = 1.7 eV on Mn)", "starting_structure": "a calculated one from the Alexandria database"}, "values": {"filled_shells": {"Tl 6s": {"electrons_per_atom": 2.0, "centre_eV": -3.36, "lower_mark_eV": -4.8, "upper_mark_eV": -1.1}, "Tl 6p": {"electrons_per_atom": 0.7, "centre_eV": null, "lower_mark_eV": null, "upper_mark_eV": -1.6}, "Mn 3d": {"electrons_per_atom": 5.1, "centre_eV": -3.71, "lower_mark_eV": -4.9, "upper_mark_eV": -1.4}, "Cl 3p": {"electrons_per_atom": 5.5, "centre_eV": -2.34, "lower_mark_eV": -4.4, "upper_mark_eV": -1.1}}, "states_at_the_fermi_level_per_eV_per_atom": 0.14, "mean_states_per_eV_per_atom_in_ranges_from_the_fermi_level": {"−1.5 to 0 eV": 0.73, "−0.3 to 0 eV": 0.091, "0 to 0.3 eV": 0.22, "0 to 1.5 eV": 0.044}, "shares_at_the_fermi_level_percent": {"Cl 3p": 64, "Mn 3d": 34, "the rest": 2}, "states_at_the_fermi_level_per_eV_per_atom_of_its_element": {"Tl 6s": 0.0, "Tl 6p": 0.0, "Mn 3d": 0.35, "Cl 3p": 0.15}}, "ground_state": {"method": "r²SCAN+U", "program": "our DFT code", "energy_above_hull_meV_per_atom": 35, "magnetic_order": "ferromagnetic"}, "notes_on_the_results": {"notes": ["Part of Tl 6p lies far down, among the s bands, which pull its lower mark down to −14.9 eV, and can pull its centre too, which comes out at −5.11 eV, so neither is given as a value.", "Within 1.5 eV of the Fermi level the density of states, per eV and atom and averaged over about 0.1 eV, is highest (2.04) at the lower end of that range. Within 1.5 eV of the Fermi level it is lowest (0.000) at the upper end of that range.", "The remaining notes are on the crystal's structure and ground state.", "The electrons with a U may settle in several states, and this is the lowest that a search found in this cell.", "The ground state's Fermi level lies about 0.3 eV below a gap of about 3.1 eV, with 1 hole between them for every 15 atoms.", "The crystal comes out as a metal with its U, which suits insulators: a U favours moments, and an order of charges or orbitals that would open a gap can be missed."]}, "run_times": {"this_property": ["Our DFT code, r²SCAN+U single point with density of states (15 atoms, 144 k-points, 968-point k-mesh for the density of states, spin-polarised): 81 s on 16 vCPUs (Intel Xeon)."]}}